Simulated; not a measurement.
{"formula": "BaAu2GaGe", "space_group": "I-4m2", "property": "optical response and colour of a metal", "method": {"name": "r²SCAN", "program": "dft", "known_error": "In our tests on 21 metals, its reflectance near 633 nm missed the measured one by 4 percentage points in the median, but by 19 to 28 in copper, TiN and AuAl₂, and in an earlier test by 38 in VN."}, "notes": ["The spectrum is that of independent particles, without local fields or spin–orbit coupling. The free electrons' damping isn't calculated, but taken as 0.1 eV. The transitions between bands are smeared by 0.1 eV, and their lifetimes, which would smooth peaks and dips, are left out.", "A reflectance is a flat surface's at normal incidence, and the colour is that of its mirror reflection in daylight. They and ε are means over polarisations. The film is free-standing and has that mean ε, and the sunlight is AM1.5G. The sphere is far smaller than the wavelength, and a value for a range is a mean over photon energy. The dip is the lowest clear local minimum from 390 to 750 nm, and its place is only rough.", "r²SCAN puts the filled d bands of Au too high, so any transitions from them begin too low, in a true metal by some tenths of an eV.", "The lowest plasmon is taken as the first energy at which ε₁ rises through zero with an ε₂ under 2, or under 5 if that zero is sharp. The strongest peak of energy loss can lie far higher. Over 8 eV ε₁ often grazes zero, so the plasmon can be many eV wide, and another zero could have counted. Its energy hasn't been tested against measurement."], "values": {"unscreened_plasma_energy_of_free_electrons_eV": 5.07, "least_unscreened_plasma_energy_over_polarisations_eV": 3.2, "polarisation_of_plasmon_and_onset": "across c", "lowest_plasmon_eV": 11.36, "interband_onset_eV": null, "reflectance_percent": {"450 nm": 66, "550 nm": 56, "633 nm": 62, "650 nm": 63}, "permittivity_at_633_nm": {"ε1": -4.9, "ε2": 14}, "dip_in_reflectance": {"wavelength_nm": 550, "reflectance_percent": 56}, "interband_ε2": {"0.5 eV": 57, "0.75 eV": 42, "1 eV": 32, "1.25 eV": 28, "1.5 eV": 21, "2 eV": 13, "3 eV": 6.3, "5 eV": 5.7}, "plasmonic_quality_−ε1/ε2_at_633_nm": 0.36, "colour_CIELAB": {"L*": 81, "a*": 4, "b*": -5, "C*": 6}, "sunlight_absorbed_by_an_opaque_piece_percent": 36, "daylight_through_a_10_nm_film_percent": 30, "width_of_hyperbolic_range_eV": 0.0, "absorption_of_a_small_sphere_in_water_um2_per_um3": {"400 to 700 nm": 20, "700 to 1350 nm": 4.8}, "mean_interband_ε2_from_800_to_2500_nm": 34}, "structure": {"cell": {"a": 4.625, "c": 10.854}, "sites": [["Ba", "2a", 0, 0, 0], ["Au", "4e", 0, 0, 0.3653], ["Ga", "2c", 0, 0.5, 0.25], ["Ge", "2d", 0, 0.5, 0.75]], "relaxed_in": "r²SCAN", "starting_structure": "a calculated one from the Alexandria database"}, "ground_state": {"method": "r²SCAN", "program": "dft", "energy_above_hull_meV_per_atom": 38, "magnetic_order": "none"}, "notes_on_the_results": {"notes": ["The free electrons' plasma energy is 5.07 eV (5.8 across c and 3.2 along c). The plasmon is given for light polarised across c, where the crystal conducts best. That polarisation's ε₁ first rises through zero at 4.58 eV, but with an ε₂ of 4.7 that is too damped to count as a plasmon. With such a loss a zero counts only if its width is under a fifth of its energy, and this one's width is 2.55 eV. The lowest zero that is sharp, or has little loss, is the plasmon at 11.36 eV.", "Up to 8 eV, the mean ε₂ of the transitions between bands has local peaks of 59 at 0.5 eV, 16 at 2.4 eV and 7.2 at 4.0 eV. For light polarised across c, the ε₂ of the transitions between bands is already over 1 at 0.3 eV, the lowest energy that is looked at, so no onset is given. A clear window, in which it stays under 1 just above the plasmon, is looked for only where the plasmon lies under 5 eV.", "At 633 nm, by axis, ε is −12 + 12i across c and 10 + 16i along c. Depending on the polarisation, it reflects 71% across c and 45% along c, a contrast of 26 points.", "Between 0.5 and 5 eV, a small sphere of it in water absorbs with its most prominent peak at 3.24 eV, where its cross-section for each volume is 64 μm² per μm³ and ε is −3.8 + 4.6i for the polarisation that absorbs most. The sphere's plasmon needs ε₁ near −3.5 and a small ε₂.", "From 1.12 eV to 2.54 eV, ε₁ is negative for one polarisation and positive for another, and that is the widest of several such stretches. But to count as hyperbolic it has to be larger in size than ε₂ in both, and no such range is 0.05 eV wide. Within that stretch it comes nearest at 1.80 eV, where ε is −18 + 14i across c and 11 + 12i along c."]}, "run_times": {"this_property": ["r²SCAN single point with independent-particle optics (5 atoms, 512 k-points, 78 bands, k·p interpolation between the k-points): 71 s on 4 vCPUs (Intel Xeon)."]}}